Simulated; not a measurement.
{"formula": "AlBC", "space_group": "P-6m2", "property": "plasma frequency and Fermi velocity", "method": {"name": "r²SCAN", "program": "The DFT code and BoltzTraP2 26.3.1", "known_error": "In our tests on 28 metals, its plasma frequencies missed the measured ones by 13% in the median and were mostly too high, most of all in the magnets Fe and FeSn, at 1.7 and 2.6 times the measured."}, "notes": ["BoltzTraP2 interpolated the bands from 488 irreducible k-points. The sums over the Fermi surface are at 300 K, without spin–orbit coupling. The plasma frequency is Drude's, unscreened. All electrons are taken to have one mean free path λ, which isn't calculated. Correlations that make electrons heavier are left out."], "structure": {"cell": {"a": 2.745, "c": 4.406}, "sites": [["Al", "1a", 0, 0, 0], ["B", "1d", "1/3", "2/3", 0.5], ["C", "1b", 0, 0, 0.5]], "relaxed_in": "r²SCAN", "starting_structure": "a calculated one from the Alexandria database"}, "values": {"plasma_frequency_eV": 3.42, "rms_fermi_velocity_1e5_m_per_s": 6.18, "resistivity_times_mean_free_path_1e-16_ohm_m2": 29.2, "lowest_plasma_frequency_eV": 3.3, "highest_plasma_frequency_eV": 3.49, "resistivity_times_mean_free_path_along_best_axis_1e-16_ohm_m2": 24.1, "resistivity_times_mean_free_path_along_worst_axis_1e-16_ohm_m2": 32.5}, "ground_state": {"method": "r²SCAN", "program": "dft", "energy_above_hull_meV_per_atom": 146, "magnetic_order": "none"}, "notes_on_the_results": {"notes": ["The plasma frequency is 3.49 eV in the ab plane and 3.30 along c, with a root mean square of 3.42. On their own k-mesh, these sums have 0.11 states per eV and atom at the Fermi level.", "The resistivity times λ is 32.5 × 10⁻¹⁶ Ω m² in the ab plane and 24.1 along c, with a harmonic mean of 29.2."]}, "run_times": {"this_property": ["r²SCAN single point with band energies, 3 runs (3 atoms, 1,764 k-points): from 6 s (bands at 198 k-points) to 7 s (bands at 320 k-points) on 4 vCPUs (AMD EPYC), summing to 20 s.", "BoltzTraP2, band interpolation and Boltzmann transport, 2 runs (3 atoms, 3 bands): 6 s (198 irreducible k-points) and 8 s (488 irreducible k-points) on 4 vCPUs (AMD EPYC).", "Together these used 2.3 vCPU-minutes."]}}